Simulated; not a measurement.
{"material": "amorphous In₀.₆Si₀.₄O₁.₇ on 4H-SiC", "family": "amorphous insulators on GaN and silicon carbide", "design": {"channel": "4H-SiC", "host": "In", "guest": "Si", "share": 0.4, "nitrogen": 0}, "what": "one cell of amorphous In₀.₆Si₀.₄O₁.₇", "formula": "In26O73Si17", "method": "Quenched from the melt with the learned potential PET-MAD, which also gave the vibrations, and relaxed with its cell in r²SCAN (our DFT code). The gap with vibrations is from one snapshot, so its difference from the gap at rest is noisy. A gap is at Γ. It passes over one filled level for every 20 anions, and up to as many empty ones that are spread over fewer than ten atoms. The optical permittivity is from r²SCAN in VASP.", "check_against_measurements": {"summary": "Barriers for holes were compared with 18 photoemission values from three groups, mostly of simple oxides on GaN. A change of insulator within one group's values was 0.63 eV off, against 1.03 eV for predicting no change, but among the metal oxides alone it was hardly better than predicting no change. Barriers for electrons failed the same check (1.6 eV off, no better than no change), and oxynitrides, the interface's own dipole and the other properties are unchecked.", "properties": {"barrier for holes": {"bar": "missed, with an error in a change of 0.63 eV, where 0.5 was allowed and predicting no change gives 1.03", "least_change_taken_as_resolved": "0.65 eV"}}, "failed": {"barrier for electrons": "an error in a change of 1.63 eV, against a bar of 0.50 and 1.60 for predicting no change"}}, "known_limit": "Against 12 measured cases on GaN and SiC, ten of this method's conduction edges were within about 0.8 eV, as often high as low. MgO's was about 3 eV too low, and that of an oxide of Al and Ti 1.5 eV too high. So a change in the barrier for electrons between insulators was no better than predicting none.", "caveats": ["By our own rule, a cell is partly crystallised if its cations' strongest Bragg peak is over half a perfect crystal's. Glassy ones have 0.15 to 0.4 of it, and some lie between.", "The hybrid's gaps of these glasses can miss those of real films by about 2 eV either way. Silica's is 9.9 eV against a measured 8.9 (Afanas'ev and Stesmans, 2000), and MgO's barriers on GaN are 2.3 eV for holes and 0.1 for electrons, against a measured 1.2 and 2.8 (Supardan and colleagues, 2019)."], "quench_ps": 13.8, "partly_crystallised": false, "density_g_cm3": 4.858, "optical_permittivity_zz": 3.23, "gap_ev": {"r2scan": 2.409, "hse06": 3.473, "dielectric_dependent_pbe0": 4.797, "dielectric_dependent_pbe0_with_vibrations": 4.731}, "cations": {"In": {"anions_around": 5.346, "median_bond_angstrom": 2.147}, "Si": {"anions_around": 4.0, "median_bond_angstrom": 1.634}}, "largest_force_left_ev_angstrom": 0.047, "structure_from_learned_potential": {"lattice_angstrom": [[11.684, 0.0, 0.0], [0.0, 11.684, 0.0], [0.0, 0.0, 11.684]], "sites_fractional": [["O", 0.8228, 0.9834, 0.2091], ["O", 0.3324, 0.3248, 0.8829], ["O", 0.168, 0.9146, 0.904], ["O", 0.5182, 0.0951, 0.9126], ["In", 0.3975, 0.7303, 0.8509], ["In", 0.1633, 0.9869, 0.4569], ["In", 0.0502, 0.9144, 0.2066], ["In", 0.4991, 0.3501, 0.8086], ["O", 0.6992, 0.7963, 0.2407], ["O", 0.1608, 0.8538, 0.3403], ["O", 0.6182, 0.1734, 0.1024], ["In", 0.9455, 0.4582, 0.9087], ["O", 0.0529, 0.0616, 0.3292], ["O", 0.8636, 0.4381, 0.4708], ["In", 0.7992, 0.9533, 0.0261], ["Si", 0.2392, 0.2194, 0.8788], ["In", 0.7274, 0.538, 0.5442], ["O", 0.0642, 0.1912, 0.0994], ["O", 0.9767, 0.9284, 0.0244], ["In", 0.7152, 0.2733, 0.9865], ["O", 0.3042, 0.1056, 0.4274], ["In", 0.131, 0.9927, 0.74], ["O", 0.0719, 0.5379, 0.8104], ["In", 0.8867, 0.0873, 0.6113], ["O", 0.7733, 0.9288, 0.6333], ["O", 0.4027, 0.916, 0.8494], ["In", 0.117, 0.5965, 0.1302], ["O", 0.2587, 0.1278, 0.7783], ["O", 0.5073, 0.8755, 0.5186], ["O", 0.661, 0.2985, 0.3017], ["O", 0.2575, 0.1422, 0.995], ["O", 0.5521, 0.6011, 0.0788], ["O", 0.6983, 0.6067, 0.3803], ["In", 0.967, 0.1864, 0.9173], ["O", 0.4265, 0.3212, 0.6531], ["O", 0.1256, 0.719, 0.6712], ["O", 0.1943, 0.0016, 0.1409], ["O", 0.7542, 0.1085, 0.4507], ["O", 0.8724, 0.3367, 0.0355], ["In", 0.3142, 0.9382, 0.0146], ["Si", 0.9998, 0.1879, 0.3613], ["Si", 0.5057, 0.0023, 0.8058], ["O", 0.8879, 0.2261, 0.2828], ["Si", 0.5593, 0.5483, 0.952], ["O", 0.5736, 0.0395, 0.317], ["O", 0.9941, 0.5177, 0.2348], ["O", 0.6169, 0.3872, 0.4919], ["O", 0.499, 0.7044, 0.2727], ["Si", 0.7607, 0.3257, 0.7336], ["O", 0.2726, 0.2055, 0.215], ["Si", 0.5463, 0.0674, 0.0474], ["In", 0.5873, 0.7804, 0.1137], ["Si", 0.1923, 0.1422, 0.121], ["O", 0.4283, 0.0413, 0.1157], ["O", 0.305, 0.7335, 0.4607], ["O", 0.2447, 0.9749, 0.611], ["O", 0.5921, 0.4135, 0.956], ["O", 0.0776, 0.4534, 0.0284], ["Si", 0.8108, 0.8579, 0.2812], ["In", 0.9478, 0.5714, 0.395], ["O", 0.6322, 0.7479, 0.6479], ["Si", 0.1071, 0.6716, 0.7977], ["O", 0.785, 0.2357, 0.6322], ["In", 0.9105, 0.817, 0.5442], ["O", 0.0133, 0.953, 0.5705], ["O", 0.8124, 0.117, 0.9661], ["O", 0.4091, 0.7803, 0.0383], ["O", 0.795, 0.7726, 0.7936], ["Si", 0.7645, 0.6925, 0.9058], ["O", 0.5167, 0.64, 0.4936], ["O", 0.2351, 0.6584, 0.254], ["O", 0.9336, 0.795, 0.2658], ["In", 0.388, 0.6227, 0.1619], ["In", 0.3451, 0.1268, 0.6134], ["O", 0.0883, 0.2942, 0.3294], ["O", 0.9713, 0.1936, 0.4949], ["In", 0.2562, 0.6261, 0.5878], ["O", 0.7484, 0.7823, 0.01], ["O", 0.8468, 0.593, 0.9402], ["O", 0.9787, 0.0746, 0.7718], ["O", 0.4402, 0.5494, 0.8772], ["In", 0.2373, 0.4824, 0.9004], ["In", 0.9929, 0.3498, 0.1684], ["Si", 0.5628, 0.6161, 0.3613], ["In", 0.7784, 0.2888, 0.457], ["In", 0.2572, 0.2954, 0.3888], ["In", 0.7222, 0.1305, 0.263], ["O", 0.102, 0.6504, 0.438], ["O", 0.6196, 0.9517, 0.0544], ["O", 0.4927, 0.0688, 0.6877], ["Si", 0.067, 0.8394, 0.9675], ["In", 0.6437, 0.9699, 0.4696], ["O", 0.4417, 0.2826, 0.3621], ["O", 0.1146, 0.2776, 0.8748], ["Si", 0.5073, 0.7513, 0.5775], ["O", 0.6364, 0.6394, 0.8789], ["O", 0.8753, 0.3242, 0.8144], ["O", 0.7958, 0.8824, 0.4175], ["O", 0.6583, 0.2654, 0.812], ["O", 0.2336, 0.2693, 0.5751], ["In", 0.4185, 0.1138, 0.2871], ["Si", 0.7027, 0.8445, 0.7196], ["O", 0.8733, 0.6536, 0.5397], ["O", 0.6204, 0.9207, 0.801], ["O", 0.2705, 0.4821, 0.7024], ["Si", 0.5561, 0.365, 0.3684], ["O", 0.0187, 0.7561, 0.8682], ["O", 0.1165, 0.772, 0.0788], ["Si", 0.2012, 0.7229, 0.3722], ["Si", 0.3084, 0.3843, 0.6097], ["O", 0.2305, 0.6702, 0.8675], ["O", 0.5131, 0.4897, 0.3166], ["O", 0.3008, 0.4547, 0.4882], ["O", 0.2781, 0.5301, 0.0692], ["O", 0.7204, 0.4532, 0.7003], ["O", 0.4081, 0.7194, 0.6719]]}, "structure_after_r2scan": {"lattice_angstrom": [[11.746, -0.016, -0.072], [-0.016, 11.261, 0.131], [-0.072, 0.131, 11.967]], "sites_fractional": [["O", 0.8178, 0.9853, 0.2112], ["O", 0.3315, 0.3138, 0.8731], ["O", 0.1707, 0.9074, 0.9204], ["O", 0.5332, 0.0966, 0.921], ["In", 0.3908, 0.7281, 0.8569], ["In", 0.166, 0.9835, 0.4579], ["In", 0.0503, 0.9192, 0.2164], ["In", 0.4975, 0.2918, 0.7988], ["O", 0.7522, 0.7666, 0.1896], ["O", 0.1665, 0.8521, 0.338], ["O", 0.6287, 0.178, 0.1022], ["In", 0.9509, 0.4602, 0.8986], ["O", 0.0535, 0.0633, 0.3324], ["O", 0.8658, 0.4401, 0.4621], ["In", 0.7988, 0.9415, 0.0335], ["Si", 0.2332, 0.2098, 0.8757], ["In", 0.7415, 0.5455, 0.5427], ["O", 0.066, 0.1926, 0.0986], ["O", 0.978, 0.928, 0.0417], ["In", 0.7214, 0.2724, 0.9766], ["O", 0.3021, 0.1104, 0.427], ["In", 0.1353, 0.9584, 0.7415], ["O", 0.0454, 0.5523, 0.782], ["In", 0.9048, 0.0879, 0.6196], ["O", 0.7722, 0.9322, 0.6197], ["O", 0.4085, 0.9177, 0.8573], ["In", 0.137, 0.5895, 0.1426], ["O", 0.247, 0.1147, 0.7801], ["O", 0.4931, 0.9044, 0.5413], ["O", 0.6611, 0.3108, 0.2999], ["O", 0.2545, 0.1378, 0.9951], ["O", 0.5568, 0.5801, 0.0742], ["O", 0.6953, 0.6224, 0.3911], ["In", 0.9697, 0.1742, 0.9146], ["O", 0.4184, 0.3239, 0.6476], ["O", 0.134, 0.7615, 0.7054], ["O", 0.199, 0.0007, 0.1485], ["O", 0.7509, 0.1084, 0.4371], ["O", 0.8782, 0.3371, 0.027], ["In", 0.3179, 0.9345, 0.0255], ["Si", 0.9991, 0.1932, 0.3601], ["Si", 0.51, 0.0065, 0.8142], ["O", 0.8902, 0.2307, 0.2771], ["Si", 0.5475, 0.5311, 0.9473], ["O", 0.5658, 0.043, 0.3107], ["O", 0.0037, 0.5206, 0.2356], ["O", 0.6194, 0.3911, 0.4894], ["O", 0.5169, 0.7207, 0.2638], ["Si", 0.7724, 0.3218, 0.7279], ["O", 0.2725, 0.2146, 0.2099], ["Si", 0.5521, 0.0687, 0.0561], ["In", 0.5989, 0.7636, 0.1045], ["Si", 0.1945, 0.1448, 0.1199], ["O", 0.4305, 0.0492, 0.1147], ["O", 0.3024, 0.7561, 0.4771], ["O", 0.2445, 0.9718, 0.6104], ["O", 0.5755, 0.3906, 0.9431], ["O", 0.085, 0.4691, 0.0176], ["Si", 0.8042, 0.8537, 0.2775], ["In", 0.9662, 0.5687, 0.3977], ["O", 0.6249, 0.7509, 0.6357], ["Si", 0.0985, 0.677, 0.8121], ["O", 0.7901, 0.2285, 0.6287], ["In", 0.8919, 0.8328, 0.5051], ["O", 0.012, 0.9506, 0.5584], ["O", 0.8137, 0.1074, 0.9606], ["O", 0.4102, 0.771, 0.0412], ["O", 0.7865, 0.7586, 0.7751], ["Si", 0.7485, 0.6805, 0.8862], ["O", 0.5013, 0.6652, 0.4839], ["O", 0.2567, 0.6518, 0.2695], ["O", 0.9351, 0.8149, 0.3151], ["In", 0.4055, 0.6061, 0.1749], ["In", 0.3334, 0.1311, 0.6178], ["O", 0.0893, 0.3005, 0.3279], ["O", 0.9648, 0.1975, 0.4888], ["In", 0.2421, 0.6501, 0.604], ["O", 0.7284, 0.7841, 0.9752], ["O", 0.8252, 0.5754, 0.9296], ["O", 0.9893, 0.057, 0.7744], ["O", 0.4208, 0.5473, 0.8922], ["In", 0.2501, 0.4724, 0.9261], ["In", 0.9895, 0.3504, 0.1634], ["Si", 0.5629, 0.6335, 0.3672], ["In", 0.7783, 0.2882, 0.4567], ["In", 0.2572, 0.3018, 0.389], ["In", 0.7192, 0.1376, 0.26], ["O", 0.1202, 0.6432, 0.4479], ["O", 0.6214, 0.9477, 0.071], ["O", 0.481, 0.1055, 0.7183], ["Si", 0.0687, 0.8368, 0.9869], ["In", 0.6282, 0.9827, 0.4664], ["O", 0.4434, 0.2883, 0.3578], ["O", 0.113, 0.2775, 0.8778], ["Si", 0.4943, 0.7651, 0.5798], ["O", 0.6181, 0.6262, 0.8677], ["O", 0.8853, 0.3147, 0.8088], ["O", 0.7451, 0.8653, 0.3986], ["O", 0.6718, 0.2592, 0.8042], ["O", 0.2227, 0.274, 0.5748], ["In", 0.4114, 0.1185, 0.2849], ["Si", 0.701, 0.8456, 0.7055], ["O", 0.8884, 0.6589, 0.5313], ["O", 0.6208, 0.9271, 0.7841], ["O", 0.2618, 0.4919, 0.6907], ["Si", 0.5573, 0.3715, 0.3685], ["O", 0.0133, 0.7521, 0.8935], ["O", 0.116, 0.7688, 0.0991], ["Si", 0.2154, 0.7223, 0.3786], ["Si", 0.3021, 0.3925, 0.6026], ["O", 0.2208, 0.6564, 0.8812], ["O", 0.5117, 0.5043, 0.3198], ["O", 0.3045, 0.4565, 0.4789], ["O", 0.2898, 0.5051, 0.0962], ["O", 0.7411, 0.4554, 0.6924], ["O", 0.4044, 0.7251, 0.6787]]}, "run_times": ["r²SCAN and HSE06 on the channel's crystal in our DFT code (8 atoms): 8 s on 16 vCPUs (Intel Xeon).", "melt, quench and vibrations of the glass with PET-MAD, 6 runs (116 atoms): 1,939 to 2,180 s each on 4 vCPUs (AMD EPYC).", "r²SCAN relaxation of the glass in our DFT code, 6 runs (116 atoms): 152 to 757 s each on 16 vCPUs (AMD EPYC, Intel Xeon).", "levels of the glass in our DFT code, once with HSE06 and twice with dielectric-dependent PBE0, 6 runs (116 atoms): 244 to 493 s each on 16 vCPUs (AMD EPYC, Intel Xeon).", "melt and quench of the insulator on the channel with PET-MAD, 10 runs (288 atoms): 584 to 1,911 s each on 16 vCPUs (AMD EPYC, Intel Xeon).", "r²SCAN relaxation of the stack in our DFT code, 10 runs (384 atoms): 197 to 562 s each on 16 vCPUs (AMD EPYC, Intel Xeon)."]}